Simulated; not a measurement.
{"fragment": "cyclo[CH2CH2CH2CH2CH]", "formula": "C5H9", "face": "NiSi₂(111)", "about": "Part of a network of reactions for the thermal atomic layer deposition of NiSi2 on itself. The slab was cut from the crystal at rev-vdW-DF2's lattice (a = 5.437 Å), and is 10.9 Å thick, with its lowest 50% of atoms held and Si outermost. In rev-vdW-DF2 it had the lowest surface energy of 18 endings of 9 low-index faces that aren't polar, each in its smallest cell, at chemical potentials midway between those of the film's equilibria with its two neighbouring solids. In rev-vdW-DF2's tests of this slab with Cl, CO and an adatom, a finer k-mesh than the energies' moved an energy of adsorption by up to 0.02 eV (2.5%), a wider cell (where the site was the same) by 0.009 eV (1.1%), and more held layers by 0.01 eV (1.2%), where the percentages are of those energies' mean size.", "method": "Plane-wave PAW DFT. rev-vdW-DF2 made the structures and vibrations, from starts that learned potentials proposed, and r²SCAN+rVV10, optB88-vdW and RPBE are single points on those structures. optB88-vdW is close kin to rev-vdW-DF2, so their agreement shows little, and RPBE has no dispersion, so it binds large fragments too weakly. A star marks what is adsorbed. Each fragment is alone in its cell on a clean face, where a film that grows is crowded and rough. Energies are electronic, with no zero-point energy unless they say so. The slab is Ni36Si72, with its lowest 54 atoms held, in a cell of 1.15 nm² by 30 Å, with a dipole correction. Its k-mesh is 2×2 shifted for structures and 3×3 shifted for energies, which are extrapolated from a Gaussian smearing of 0.2 eV. Each energy had a search for lower electronic states. rev-vdW-DF2's also tested for a magnet, and the other methods have spin only where it found one. Free molecules and solids were relaxed in rev-vdW-DF2 too, in cells and meshes of their own, and each method has one cutoff for them and the slab. Atoms count as bonded within 1.22 times the sum of their covalent radii plus 0.1 Å, and hollows of different stacking aren't told apart. Wavenumbers are with the slab held still, so by the reduced mass the stretch of a bond to one of its atoms is too low, by up to about half where that atom is much the lighter.", "search": "The learned potential PET-MAD relaxed 112 starts, which were made by docking it at random sites. It then tried 96 changes to the lowest. Another learned potential relaxed 144 more starts. DFT relaxed 4 of the proposed structures.", "known_errors": ["Against 9 binding energies of H, O and small molecules on Ru, Rh and Ir, derived from measurements, the mean absolute error was 0.33 eV (29% of the mean size) in rev-vdW-DF2, 0.49 (43%) in r²SCAN+rVV10, 0.33 (29%) in optB88-vdW and 0.29 (25%) in RPBE. In rev-vdW-DF2, all of them were too strong. RPBE's error is mostly that of NH₃ and two alkanes, which it binds too weakly or not at all. In rev-vdW-DF2, 7 differences between them of over 0.2 eV (0.61 on average) were 25% off, and 100% had the right sign. So rev-vdW-DF2 missed our pass mark (0.2 eV and 25%, with differences under 50% off and 85% right in sign). Trends between faces are barely tested. No measured case had a halogen, a precursor or a large ligand, or was on Mo or a compound.", "A random 75 early fragments were searched again, about three times as hard and from another seed. In rev-vdW-DF2 that found a state over 0.1 eV lower (3% of a mean formation energy) in 6 of them, by at most 0.8 eV. The larger ones among them had had about 50 to 65 starts on PET-MAD, where later ones have 112."], "first_starts_that_became_something_else_on_PET-MAD": {"cyclo[CH2CH2CH2CHCH]* + H*": 1}, "formation_energy_eV": {"reaction": "5 CH4(g) → cyclo[CH2CH2CH2CH2CH]* + 5.5 H2(g)", "rev-vdW-DF2": 2.91, "r²SCAN+rVV10": 3.27, "optB88-vdW": 2.86, "RPBE": 4.38, "range": "1.52 eV, 45% of their mean size (0.41 eV without RPBE)", "signs": "agree"}, "in_rev-vdW-DF2": {"bonded": "C to 1 Si", "bonds_to_the_slab_Å": {"C1–Si(s)": [1.91]}, "own_bonds_Å": {"C1–C3": 1.56, "C3–C6": 1.54, "C6–C9": 1.53, "C1–C12": 1.55, "C9–C12": 1.53}, "bader_charge_e": -0.6, "bader_charges_e": {"C1": -0.64, "C3": 0.03, "C6": 0.04, "C9": 0.04, "C12": 0.03}, "work_function_eV": {"clean": 4.74, "with_it": 4.4}, "largest_move_of_a_slab_atom_Å": 0.06, "poses_and_their_eV_above_it_on_the_structures_mesh": [["C to 1 Si", 0.0], ["C to 1 Si", 0.09]], "structure_Å": "C1 0.00 0.00 1.97; H2 -1.00 -0.43 2.18; C3 0.12 1.41 2.63; H4 -0.77 1.60 3.26; H5 0.17 2.23 1.91; C6 1.39 1.34 3.50; H7 1.36 2.04 4.35; H8 2.27 1.59 2.89; C9 1.46 -0.13 3.92; H10 2.45 -0.42 4.31; H11 0.71 -0.34 4.70; C12 1.10 -0.87 2.63; H13 0.77 -1.91 2.79; H14 2.00 -0.92 1.99; Si(s) 0.08 0.04 0.06"}, "run_times": ["a search for a fragment's poses with the learned potential PET-MAD (122 atoms): 920 s on 16 vCPUs (AMD EPYC).", "relaxations with a learned potential, and not DFT (122 atoms): 22 s on one shared H100.", "rev-vdW-DF2 relaxation of a slab, 5 runs (108 to 122 atoms): 33 to 289 s each on 16 vCPUs (AMD EPYC).", "rev-vdW-DF2 single point on a slab, with a search for lower electronic states, 3 runs (108 to 122 atoms): 26 to 616 s each on 16 vCPUs (AMD EPYC).", "r²SCAN+rVV10 single point on a slab, with a search for lower electronic states, 2 runs (108 to 122 atoms): 154 to 318 s each on 16 vCPUs (AMD EPYC).", "optB88-vdW single point on a slab, with a search for lower electronic states, 2 runs (108 to 122 atoms): 47 to 135 s each on 16 vCPUs (AMD EPYC).", "RPBE single point on a slab, with a search for lower electronic states, 2 runs (108 to 122 atoms): 34 to 98 s each on 16 vCPUs (AMD EPYC).", "rev-vdW-DF2 force constants of an adsorbate by finite differences in the DFT code, 3 runs (122 atoms): 718 to 1,062 s each on 16 vCPUs (AMD EPYC)."]}